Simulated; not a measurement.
{"formula": "LaTeO4F", "space_group": "C2/m", "property": "band gap", "method": {"name": "HSE06, without phonons or spin–orbit coupling, but for the values that name the coupling", "program": "dft", "known_error": "In our tests on crystals other than halides to which it gave 4 to 6 eV, HSE06 missed 14 measured band gaps by 0.4 eV on average, nearly always too narrow, and 28 edges of absorption by as much, either way."}, "notes": ["The change that spin–orbit coupling makes to the gap is from HSE06 made self-consistent with it."], "structure": {"cell": {"a": 9.776, "b": 7.667, "c": 7.226, "beta": 105.98}, "sites": [["La", "4i", 0.2051, 0, 0.1199], ["Te", "4i", 0.3488, 0, 0.7151], ["O", "4i", 0.2364, 0, 0.4717], ["O", "4i", 0.4635, 0, 0.2659], ["O", "8j", 0.1945, 0.3205, 0.1439], ["F", "4i", 0.0234, 0, 0.8318]], "relaxed_in": "r²SCAN", "starting_structure": "a calculated one from the Alexandria database"}, "values": {"band_gap_eV": 5.05, "gap_type": "direct", "valence_top_at": "Γ", "conduction_bottom_at": "Γ", "least_direct_gap_eV": 5.05, "band_gap_with_spin_orbit_eV": 5.06, "least_direct_gap_with_spin_orbit_eV": 5.06}, "ground_state": {"method": "r²SCAN", "program": "dft", "energy_above_hull_meV_per_atom": 114, "band_gap_eV": 3.77, "band_gap_with_spin_orbit_eV": 3.77, "magnetic_order": "none"}, "run_times": {"this_property": ["HSE06 single point with band energies (14 atoms, 18 k-points, bands at 5 k-points): 12 s on 16 vCPUs (AMD EPYC).", "HSE06 single point (14 atoms, 18 k-points): 10 s on 16 vCPUs (AMD EPYC).", "HSE06+SOC single point (14 atoms, 18 k-points): 54 s on 16 vCPUs (AMD EPYC).", "Together these used 20 vCPU-minutes."]}}